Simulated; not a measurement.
{"formula": "BaAg3Zn2", "space_group": "Cmcm", "property": "plasma frequency and Fermi velocity", "method": {"name": "r²SCAN", "program": "The DFT code and BoltzTraP2 26.3.1", "known_error": "In our tests on 28 metals, its plasma frequencies missed the measured ones by 13% in the median and were mostly too high, most of all in the magnets Fe and FeSn, at 1.7 and 2.6 times the measured."}, "notes": ["BoltzTraP2 interpolated the bands from 891 irreducible k-points. The sums over the Fermi surface are at 300 K, without spin–orbit coupling. The plasma frequency is Drude's, unscreened. All electrons are taken to have one mean free path λ, which isn't calculated. Correlations that make electrons heavier are left out."], "values": {"plasma_frequency_eV": 3.87, "rms_fermi_velocity_1e5_m_per_s": 5.48, "resistivity_times_mean_free_path_1e-16_ohm_m2": 19.5, "lowest_plasma_frequency_eV": 2.78, "highest_plasma_frequency_eV": 4.35, "resistivity_times_mean_free_path_along_best_axis_1e-16_ohm_m2": 15.6, "resistivity_times_mean_free_path_along_worst_axis_1e-16_ohm_m2": 32.7}, "structure": {"cell": {"a": 10.994, "b": 8.87, "c": 5.389}, "sites": [["Ba", "4c", 0, 0.1764, 0.25], ["Ag", "4c", 0, 0.5641, 0.25], ["Ag", "8g", 0.1946, 0.7707, 0.25], ["Zn", "8e", 0.2892, 0, 0]], "relaxed_in": "r²SCAN", "starting_structure": "a calculated one from the Open Quantum Materials Database"}, "ground_state": {"method": "r²SCAN", "program": "dft", "energy_above_hull_meV_per_atom": 0, "magnetic_order": "none"}, "notes_on_the_results": {"notes": ["The plasma frequency is 4.35 eV along b, 4.28 along c and 2.78 along a, with a root mean square of 3.87. On their own k-mesh, these sums have 0.42 states per eV and atom at the Fermi level.", "The resistivity times λ is 15.6 × 10⁻¹⁶ Ω m² along b, 16.8 along c and 32.7 along a, with a harmonic mean of 19.5."]}, "run_times": {"this_property": ["r²SCAN single point with band energies, 7 runs (12 atoms, 192 k-points): from 13 s (bands at 58 k-points) to 39 s (bands at 891 k-points) on 16 vCPUs (AMD EPYC), summing to 3.4 min.", "BoltzTraP2, band interpolation and Boltzmann transport, 4 runs (12 atoms, 6 bands): from 3 s (58 irreducible k-points) to 7 s (891 irreducible k-points) on 4 vCPUs (Intel Xeon), summing to 19 s.", "Together these used 55 vCPU-minutes."]}}